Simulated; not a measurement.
{"formula": "Cs4H2S", "space_group": "I-42d", "property": "Bader charges", "method": {"name": "r²SCAN+rVV10, with Bader's analysis of the density", "program": "our DFT code", "known_error": "In our tests on over 100 crystals, our DFT code's and VASP's mean charges of an element differed by 0.01 e in the median, and by about 0.3 e at most, in perchlorates, where our DFT code's match a calculation with all the electrons."}, "notes": ["A Bader charge is not an oxidation state: in a salt it's usually smaller, and in an alloy it also counts how the atoms share the space.", "Our own script averages the atoms' charges, and gives any maximum of the density on a bond between two like atoms of a non-metal or metalloid to those atoms.", "The remaining notes are on the crystal's structure and ground state.", "The gap in r²SCAN+rVV10 is typically 20 to 30% too narrow, by our tests."], "caution": "The crystal's structure or ground state is in some doubt; see the notes after the results.", "values": {"mean_charges_e": {"Cs": 0.75, "H": -0.77, "S": -1.47}, "mean_basin_volumes_Å3": {"Cs": 39.8, "H": 22.1, "S": 39.7}}, "structure": {"cell": {"a": 9.99, "c": 9.739}, "sites": [["Cs", "16e", 0.0636, 0.1793, 0.3109], ["H", "8d", 0.3784, 0.25, 0.125], ["S", "4a", 0, 0, 0]], "relaxed_in": "r²SCAN+rVV10", "starting_structure": "a calculated one from the Alexandria database"}, "ground_state": {"method": "r²SCAN+rVV10", "program": "our DFT code", "energy_above_hull_meV_per_atom": 26, "magnetic_order": "none"}, "notes_on_the_results": {"notes": ["The remaining notes are on the crystal's structure and ground state.", "The crystal's relaxation moved far from the starting structure."]}, "run_times": {"this_property": ["Our DFT code, r²SCAN+rVV10 single point with Bader charges (14 atoms, 5×5×5 k-mesh): 53 s on 4 vCPUs (Intel Xeon)."]}}